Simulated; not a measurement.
{"formula": "NaCa2Si3O8(OH)", "space_group": "P-1", "property": "point defect", "of": {"defect": "Ca on Na's site"}, "method": {"name": "DD-RSH-CAM supercell at one k-point, with the atoms held where r²SCAN left them after a search in PBEsol, and corrected for its size", "program": "VASP 6.6.1, with our DFT code for the band gap and the permittivities, and pydefect 0.10.1 for the correction"}, "notes": ["Charges from +1 to −1 were calculated, in a supercell of 96 atoms whose images lie 10.0 Å apart. There, at one mean-value k-point, away from Γ, VASP relaxed eleven defect structures with PBEsol, and then, with r²SCAN, the best at each charge that the defect held. A relaxation stops, often at its first step in the second functional, once it is predicted to gain under 4 meV more in the first or 8 meV in the second, and that gain is counted. One that runs out of steps may have up to 50 meV left. The size correction (after Kumagai and Oba) uses a static permittivity of 5.9 to 8.0 by axis.", "This Ca has its usual valence at a charge of +1, so at −1 the last electrons may be trapped on the host's atoms beside it. Only the nearest neighbours are listed, so longer bonds may be left out.", "In our tests on nine oxides of Zn, Cd or main-group metals, DD-RSH-CAM's gap was always wider than the measured one, by 0.7 eV on average. So this gap may be too wide, and levels may lie nearer one edge or both than is given.", "The remaining notes are on the crystal's structure and ground state.", "The gap in r²SCAN is typically 20 to 30% too narrow, by our tests."], "caution": "Some of these results are doubtful; see the notes after them.", "structure": {"cell": {"a": 7.027, "b": 7.033, "c": 7.971, "alpha": 102.44, "beta": 95.27, "gamma": 90.71}, "sites": [["Na", "2i", 0.1579, 0.2444, 0.4459], ["Ca", "2i", 0.3572, 0.9049, 0.1441], ["Ca", "2i", 0.3588, 0.4159, 0.1528], ["H", "2i", 0.032, 0.1354, 0.1639], ["Si", "2i", 0.1536, 0.5466, 0.784], ["Si", "2i", 0.1637, 0.0989, 0.7797], ["Si", "2i", 0.3552, 0.7645, 0.5486], ["O", "2i", 0.0405, 0.9946, 0.1858], ["O", "2i", 0.0431, 0.3464, 0.1808], ["O", "2i", 0.1137, 0.3085, 0.7346], ["O", "2i", 0.2256, 0.5895, 0.6022], ["O", "2i", 0.2263, 0.9644, 0.5986], ["O", "2i", 0.3224, 0.6038, 0.9388], ["O", "2i", 0.3267, 0.1125, 0.936], ["O", "2i", 0.3746, 0.7132, 0.3458], ["O", "2i", 0.4461, 0.2028, 0.3296]], "relaxed_in": "r²SCAN", "starting_structure": "a measured one from the Crystallography Open Database"}, "values": {"host_band_gap_eV": 9.27, "stable_charges": null, "transition_levels": [{"charges": "+1/-1", "above_valence_band_eV": null, "below_conduction_band_eV": null}]}, "ground_state": {"method": "r²SCAN", "program": "our DFT code", "energy_above_hull_meV_per_atom": 0, "magnetic_order": "none"}, "notes_on_the_results": {"notes": ["VASP then ran DD-RSH-CAM on two of the defect's structures and on the perfect cell, with the atoms held. Those are the states that were stable in r²SCAN or might become so, and the hybrid hasn't tested any other charge. The valence-band top is the perfect cell's highest level, moved by r²SCAN's step from its k-point to the true top, and the gap of 9.3 eV is DD-RSH-CAM's by our DFT code. DD-RSH-CAM's share of exact exchange falls from 100% at short range to 38% at long range, which is the inverse of the crystal's electronic permittivity, and is half way between at 0.3 Å.", "As the Fermi level rises through the gap, the defect's charge seems to go from +1 to −1. (+1/−1) isn't settled: at a charge of 0, the search for a trapped electron found only one that has at most a quarter of its orbital on any one atom, and whose depth this method can't give. Such a carrier can still be a small polaron that one atom shares with its neighbours. By r²SCAN or r²SCAN+rVV10, with the self-interaction taken out, most that we examined had over two thirds of their orbital on seven atoms. Whatever that state's energy, the charges +1 and −1 cross 8.63 eV above the valence-band top and 0.64 eV below the conduction-band bottom, so the donor level is at least that deep. The charge of −1 may not be stable at all, since the state at a charge of 0 may lie lower.", "Counting from the valence-band top, the study from r²SCAN's energies, in HSE06's gap of 6.8 eV, has (+1/−1) unsettled at 6.54 eV. Not all of that study's levels are settled.", "At a charge of +1, it has 8 O at 2.30 to 2.79 Å, 1 H at 2.39 Å, 3 Si at 3.09 to 3.23 Å and 1 Ca at 3.41 Å, where Na had 1 H at 2.30 Å, 7 O at 2.30 to 2.98 Å, 3 Si at 3.05 to 3.29 Å and 1 Ca at 3.27 Å. At a charge of −1, it has 6 O at 2.31 to 2.52 Å, 1 H at 2.42 Å, 3 Si at 3.03 to 3.12 Å and 1 Ca at 3.35 Å, where Na had 1 H at 2.30 Å, 6 O at 2.30 to 2.56 Å, 3 Si at 3.05 to 3.29 Å and 1 Ca at 3.27 Å.", "At a charge of −1, DD-RSH-CAM leaves a force of 1.0 eV/Å, net of any in the perfect cell, on an atom, so that state might gain up to some tenths of an eV by relaxing.", "At a charge of −1 the extra electrons spread widely from each of the search's usual starting structures that settled in PBEsol, whose conduction band lies too low. So four distorted starting structures were relaxed again at a k-point where that band lies 0.73 eV higher. The lowest structure that kept those electrons localised was relaxed in r²SCAN at the usual k-point, and kept them there too."], "on_the_method": {"known_error": "This sort of defect wasn't checked systematically, but donors' levels deeper than 0.1 eV were 0.4 eV from measured ones on average, and anion vacancies' 0.2 eV."}}, "run_times": {"this_property": ["Our DFT code, r²SCAN DFPT permittivity and Born charges with their ground state (32 atoms, 24 k-points, further k-points of its own for the field's response): 27 s on 16 vCPUs (AMD EPYC).", "Our DFT code, RPA@r²SCAN dielectric matrix at one q-point with its ground state (32 atoms, 2 k-points, 1,597 empty bands, 150 eV screening cutoff): 48 s on 16 vCPUs (AMD EPYC).", "Our DFT code, DD-RSH-CAM single point (32 atoms, 18 k-points): 2.2 min on 16 vCPUs (AMD EPYC).", "Our DFT code, DD-RSH-CAM's screened stand-in single point with band energies (32 atoms, 18 k-points, bands at 3 k-points): 2.8 min on 16 vCPUs (AMD EPYC).", "Our DFT code, r²SCAN single point (32 atoms, 24 k-points): 13 s on 4 vCPUs (Intel Xeon 6975P-C).", "Our DFT code, HSE06 single point with band energies (32 atoms, 18 k-points, bands at 3 k-points): 2.7 min on 16 vCPUs (AMD EPYC).", "Our DFT code, r²SCAN single point with band energies (32 atoms, 48 k-points, bands at 4 k-points): 10 s on 16 vCPUs (AMD EPYC).", "Our DFT code, r²SCAN DFPT Γ-point phonons, permittivity and Born charges with their ground state (32 atoms, 24 k-points, further k-points of its own for the field's response): 69 s on 16 vCPUs (AMD EPYC).", "pydefect, finite-size charge corrections, 16 runs: 2 to 3 s each on 4 vCPUs (AMD EPYC), summing to 44 s.", "Its runs, timed or not, include those on the perfect crystal, and the semilocal search for the defect's structures."]}}